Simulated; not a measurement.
{"reaction": "TiCl3I → TiCl3 + I", "what": "Loss of I from trichloroiodotitanium as a radical, in the gas", "about": "Each species is calculated as one uncharged molecule in vacuum, in its lowest form found, whatever its form in a real solid, liquid or vapour. Molecules are chosen to fill series, and some have never been made.", "series": ["Loss of I from MCl3I as a radical, in the gas", "Loss of X from TiCl3X as a radical, in the gas", "Loss of I from TiIZ3 as a radical, in the gas"], "method": {"program": "The DFT code, in Gaussian basis sets, with all electrons and scalar relativity (X2C).", "structures": "Shapes, conformers and spins were searched with the learned potential OrbMol-v2. The lowest few of each spin were then relaxed in PBE0-D3(BJ), which also gave the harmonic vibrations. That used x2c-TZVPPall on C and H, and the energies' basis on other atoms.", "energies": "Single points on those structures, each with a search for lower electronic states, in x2c-TZVPPall (quadruple zeta from K on) with added diffuse functions, and with no counterpoise correction. Open shells are unrestricted, and so is a singlet where that lowers it. Each species has the spin that is lowest in ωB97M-V, which is the main method. ωB97M(2) is a double hybrid. Its second-order term can fail badly for a partly filled d shell, above all in the first row.", "CCSD(T)": "On restricted Hartree–Fock orbitals, in x2c-TZVPPall, plus MP2's change on going to x2c-QZVPPall with added diffuse functions. Hf to Hg instead have cc-pwCVTZ-PP and cc-pwCVQZ-PP, with core potentials. The valence is correlated, with any shells just under it, and the rest is frozen. It isn't extrapolated to a complete basis.", "thermal_terms": "An ideal gas at 1 bar, of rigid rotors with PBE0-D3(BJ)'s unscaled harmonic vibrations. The entropy of modes under about 100 cm⁻¹ is damped by Grimme's formula. Only one conformer counts, so entropies and free energies of floppy molecules are rough. All the methods share these terms, and the spin–orbit shift.", "charges_and_bond_orders": "Intrinsic charges and spin populations come from the DFT code's own form of intrinsic atomic orbitals, and bond orders are Wiberg–Mayer indices in similar orbitals.", "spin_orbit_coupling": "Its shift is that of self-consistent two-component PBE0, in a triple-zeta basis with spin–orbit core potentials on heavy atoms. A light degenerate radical has its first-order lowering instead, and a free F, Cl or Br atom has its hydride's shift plus that lowering (an atom's from the DFT code's built-in PBE atom)."}, "check_against_measurements": "On 30 measured transition metals' bond enthalpies (nearly all to F, Cl or methyl, and none of them to Zr or Hf), ωB97M-V is off by a mean of 18 kJ/mol (4.8%), and passes the marks that were set beforehand. Its changes between like molecules are 23% off, and 47 of the 49 clear ones have the right sign. The other methods' mean errors are PBE0-D3(BJ) 3.7%, r²SCAN-D4 6.2%, ωB97M(2) 5.3%, CCSD(T) 3.8% on 25. CCSD(T)'s leaves out 1 case with a free Cu atom or opposed spins, withheld by a rule made after this check showed that such values can be far off.", "check_of_the_search": "Of 139 random reactions that were searched again, with 2.5 times the effort and other random starts, 0 of 263 species and 2 of 32 saddles came out over 4 kJ/mol lower. The largest fall in a barrier was 41 kJ/mol (13%). The reaction enthalpies moved by a mean of 0.1 kJ/mol (0.04%). That leaves out 1 whose repeat hadn't ended.", "doubts": ["Some of these results are doubtful; see the notes after them."], "products_less_reactants": {"enthalpy_at_298_K_kJ_per_mol": {"ωB97M-V": 190.4, "PBE0-D3(BJ)": 224.9, "r²SCAN-D4": 256.1, "ωB97M(2)": 240.3, "CCSD(T)": 235.6}, "agreement": "The 5 values agree on its sign. They span 66 kJ/mol, or 34% of ωB97M-V's.", "its_parts_kJ_per_mol": {"ωB97M-V electronic energy": 223.4, "spin–orbit shift": -30.9, "PBE0-D3(BJ) zero-point energy": -3.7, "heating to 298 K": 1.7}, "PBE0-D3(BJ)_entropy_at_298_K_J_per_mol_K": 135, "ωB97M-V_Gibbs_energy_at_1_bar_kJ_per_mol": {"298 K": 150, "500 K": 123, "700 K": 96}, "D3(BJ)_dispersion's_part_of_PBE0's_value_kJ_per_mol": 12.0}, "the_broken_bond_in_PBE0-D3(BJ)": {"ligand": "I", "distances_Å": {"Ti–I": 2.532}, "bond_order": 1.17, "relaxed_force_constant_N_per_m": 180, "ligand's_intrinsic_charge_e": -0.21, "ligand's_Bader_charge_e": -0.41, "electronic_energy_to_part_the_unrelaxed_fragments_kJ_per_mol": 286, "their_relaxation_afterwards_kJ_per_mol": {"the rest": -29, "the ligand": 0}}, "ceilings_on_the_rate": {"method": "A rough ceiling, as no path was searched: the equilibrium constant, times the rate at which the two products would rejoin if every collision of hard spheres 5 Å across did so, and at most kT/h. A barrier to rejoining, a change of spin or the need to line up makes the real rate lower, perhaps by powers of ten. It's the forward rate alone, in the high-pressure limit, so a small molecule at a reactor's pressure can be far slower, and a surface far faster. The rates aren't checked against measurements, and an error of 10 kJ/mol changes one 8-fold at 300 °C. The methods share their entropies, whose error can be tenfold too, and isn't in the spread.", "200 °C": {"log10_of_the_rate_per_s": {"ωB97M-V": -4.3, "PBE0-D3(BJ)": -8.1, "r²SCAN-D4": -11.5, "ωB97M(2)": -9.8, "CCSD(T)": -9.3}, "spread_across_methods_in_powers_of_ten": 7.2, "in_ωB97M-V": {"set_by": "the products' parting", "ΔH_kJ_per_mol": 190, "log10_of_the_prefactor_of_exp(−ΔH/RT)_per_s": 16.7}}, "300 °C": {"log10_of_the_rate_per_s": {"ωB97M-V": -0.7, "PBE0-D3(BJ)": -3.8, "r²SCAN-D4": -6.6, "ωB97M(2)": -5.2, "CCSD(T)": -4.8}, "spread_across_methods_in_powers_of_ten": 6.0, "in_ωB97M-V": {"set_by": "the products' parting", "ΔH_kJ_per_mol": 190, "log10_of_the_prefactor_of_exp(−ΔH/RT)_per_s": 16.6}}, "400 °C": {"log10_of_the_rate_per_s": {"ωB97M-V": 1.9, "PBE0-D3(BJ)": -0.8, "r²SCAN-D4": -3.2, "ωB97M(2)": -2.0, "CCSD(T)": -1.6}, "spread_across_methods_in_powers_of_ten": 5.1, "in_ωB97M-V": {"set_by": "the products' parting", "ΔH_kJ_per_mol": 189, "log10_of_the_prefactor_of_exp(−ΔH/RT)_per_s": 16.6}}}, "species": [{"species": "TiCl3I", "name": "trichloroiodotitanium", "formula": "Cl3ITi", "spin": "singlet", "starts_relaxed": {"by the learned potential": 16, "by DFT, until clearly higher": 3}, "in_PBE0-D3(BJ)": {"bonds_to_the_centre": [{"ligand": "Cl", "count": 3, "distances_Å": {"Ti–Cl": 2.163}, "bond_order": 1.08, "relaxed_force_constant_N_per_m": 266, "ligand's_intrinsic_charge_e": -0.29}, {"ligand": "I", "count": 1, "distances_Å": {"Ti–I": 2.532}, "bond_order": 1.17, "relaxed_force_constant_N_per_m": 180, "ligand's_intrinsic_charge_e": -0.21}], "angles_degrees": {"Cl–Ti–Cl": [110], "Cl–Ti–I": [109]}, "centre's_charge_e": {"intrinsic": 1.09, "Bader": 1.98}, "dipole_moment_D": 0.46, "highest_filled_level_eV": -8.39, "orbital_gap_eV": 4.71, "zero_point_energy_kJ_per_mol": 13.6, "entropy_at_298_K_J_per_mol_K": 380, "strongest_harmonic_infrared_bands_[cm⁻¹,km/mol]": [[286, 18], [440, 102], [506, 261]], "atoms_Å": "Ti 0.000 0.000 0.000; Cl 0.122 1.507 1.546; Cl -0.491 -1.915 0.876; Cl -1.507 0.554 -1.448; I 2.241 -0.174 -1.165"}}, {"species": "TiCl3", "name": "titanium trichloride", "formula": "Cl3Ti", "spin": "doublet", "⟨S²⟩_in_ωB97M-V": 0.753, "starts_relaxed": {"by the learned potential": 16, "by DFT, until clearly higher": 5}, "in_PBE0-D3(BJ)": {"bonds_to_the_centre": [{"ligand": "Cl", "count": 3, "distances_Å": {"Ti–Cl": 2.19}, "bond_order": 0.99, "relaxed_force_constant_N_per_m": 248, "ligand's_intrinsic_charge_e": -0.4}], "angles_degrees": {"Cl–Ti–Cl": [120]}, "centre's_charge_e": {"intrinsic": 1.18, "Bader": 1.81}, "centre's_intrinsic_spin_population": 1.08, "dipole_moment_D": 0.0, "highest_filled_level_eV": -7.67, "orbital_gap_eV": 4.49, "zero_point_energy_kJ_per_mol": 9.9, "entropy_at_298_K_J_per_mol_K": 333, "strongest_harmonic_infrared_bands_[cm⁻¹,km/mol]": [[503, 340]], "atoms_Å": "Ti 0.000 0.000 0.000; Cl 0.498 -2.129 0.122; Cl -1.982 0.623 -0.694; Cl 1.484 1.506 0.572"}}, {"species": "I", "name": "iodine atom", "formula": "I", "smiles": "[I]", "spin": "doublet", "⟨S²⟩_in_ωB97M-V": 0.753}], "notes_on_the_results": {"doubts": ["ωB97M-V's reaction energy is 45 kJ/mol below CCSD(T)'s 269 (both electronic), so the main value is unsure."]}, "run_times": ["search over shapes, conformers and spins, with the learned potential OrbMol-v2, 2 runs (4 to 5 atoms): 17 s each on 4 vCPUs (AMD EPYC).", "PBE0-D3(BJ) relaxations and vibrations, in the DFT code, 3 runs (1 to 5 atoms): 6 to 717 s each on 4 vCPUs (AMD EPYC).", "single points in four functionals, with PBE0's charges and bond orders, in the DFT code, 3 runs (1 to 5 atoms): 7 to 117 s each on 4 vCPUs (AMD EPYC).", "PBE0 single points without and with spin–orbit coupling, in the DFT code, 3 runs (1 to 5 atoms): 4 to 51 s each on 4 vCPUs (AMD EPYC).", "CCSD(T) in a triple-zeta basis, and MP2 in a quadruple-zeta one, in the DFT code (5 atoms): 44 s on 16 vCPUs (AMD EPYC).", "CCSD(T) in a triple-zeta basis, and MP2 in a quadruple-zeta one, in the DFT code (4 atoms): 104 s on 8 vCPUs (AMD EPYC).", "CCSD(T) in a triple-zeta basis, and MP2 in a quadruple-zeta one, in the DFT code (1 atoms): 5 s on 4 vCPUs (AMD EPYC).", "PBE0-D3(BJ) single points of the two unrelaxed fragments, in the DFT code (4 atoms): 11 s on 4 vCPUs (AMD EPYC)."]}